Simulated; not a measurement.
{"formula": "Mn5S6", "space_group": "C2/m", "property": "relaxed structure and formation energy", "method": {"name": "r²SCAN", "program": "dft", "known_error": "On magnetic metals in our tests, it missed measured formation enthalpies by 0.08 eV per atom and volumes by 2% on average. Its competing phases and elements may have used any of our builds. Put on one zero, their energies agreed within 0.13 meV per atom in nine of ten, but about one magnetic run in fifty ended in another state."}, "notes": ["A learned potential took the relaxation's first steps, and DFT finished it. No distortion of lower symmetry was looked for, except any that an order of spins or orbitals brings, so the crystal may be unstable against one.", "The hull is built from a list of measured and predicted phases of these elements, in the same method. Most of those were relaxed by a learned potential and then loosely by DFT, which in a few left the potential's cell as it was.", "In our tests the cohesive energies of 22 transition metals missed by 0.4 eV per atom on average, and a compound carries its elements' errors in proportion.", "The states at the Fermi level are averaged over about 0.1 eV.", "A label such as Mn1 counts that element's sites, in the structure's order.", "The formation energy is relative to antiferromagnetic δ-Mn (lower in r²SCAN than its usual form) and orthorhombic S₈.", "Without a U, r²SCAN can turn an insulating sulfide or selenide with moments into a metal, as r²SCAN did GaV₄S₈ in our tests, though most such metals had no gap in HSE06 either.", "r²SCAN can give a metal moments that are too large, or that the real one lacks, and can choose the wrong order.", "r²SCAN's large moments on Mn made several metals' volumes over 5% too large in our tests."], "values": {"formation_energy_eV_per_atom": -0.997, "energy_above_hull_meV_per_atom": 31, "cohesive_energy_eV_per_atom": 4.08, "band_gap_eV": 0.0, "states_at_fermi_level_per_eV_per_atom": 0.29, "unenhanced_sommerfeld_coefficient_mJ_per_K2_per_mol_of_atoms": 0.68, "density_g_per_cm3": 3.97, "volume_Å3_per_atom": 17.76, "magnetic_order": "antiferromagnetic", "kind_of_order_is_decided_in_this_method": true, "net_moment_μB_per_formula_unit": 0.0, "dimensions_of_bonding": 3, "is_polar": false, "nearest_neighbours_Å": {"Mn–S": 2.46}, "neighbours": {"Mn1": "6 S (2 at 2.46 and 4 at 2.56 Å) [MnS₆ octahedron, angles 87 to 93°]", "Mn2": "6 S (2 at 2.46, 2 at 2.54 and 2 at 2.57 Å) [MnS₆ octahedron]", "Mn3": "6 S (2 at 2.50, 2 at 2.52 and 2 at 2.53 Å) [MnS₆ octahedron]", "S1": "5 Mn (1 at 2.46, 2 at 2.53 and 2 at 2.54 Å)", "S2": "5 Mn at 2.46 to 2.57 Å"}, "shortest_distances_of_other_pairs_Å": {"Mn–Mn": 3.57}, "lowest_mixture_of_other_formulas": [{"formula": "MnS", "space_group": "F-43m", "share_of_atoms": 0.727, "formation_energy_eV_per_atom": -1.12, "structure_is_from": "the Materials Project"}, {"formula": "MnS2", "space_group": "P-3m1", "share_of_atoms": 0.273, "formation_energy_eV_per_atom": -0.782, "structure_is_by_analogy": true}], "energy_above_that_mixture_meV_per_atom": 31}, "structure": {"cell": {"a": 6.222, "b": 10.768, "c": 6.205, "beta": 109.96}, "sites": [["Mn", "2a", 0, 0, 0], ["Mn", "4g", 0, 0.3327, 0], ["Mn", "4h", 0, 0.1669, 0.5], ["S", "4i", 0.2418, 0, 0.7582], ["S", "8j", 0.2444, 0.1723, 0.2485]], "relaxed_in": "r²SCAN", "before_relaxation": {"source": "a calculated one from the Alexandria database", "space_group": "C2/m", "cell": {"a": 6.147, "b": 10.636, "c": 6.143, "beta": 109.66}, "sites": [["Mn", "2a", 0, 0, 0], ["Mn", "4g", 0, 0.3326, 0], ["Mn", "4h", 0, 0.166, 0.5], ["S", "4i", 0.2434, 0, 0.7605], ["S", "8j", 0.2445, 0.1708, 0.2494]]}}, "notes_on_the_results": {"notes": ["Through their 6 S, Mn1 and Mn2 each share edges with 10 Mn, and corners with 4 Mn (Mn–S–Mn 176 to 177°). Through its 6 S, Mn3 shares edges with 9 Mn, and corners with 6 Mn (Mn–S–Mn 176 to 177°).", "The MnS in the mixture lies 45 meV per atom below its usual form, which is in space group Fm-3m (COD 9008675).", "Another structure of this formula, one built by analogy with a form of Cr₅S₆, in space group P-31c, lies 12 meV per atom above the crystal.", "In its magnetic order, a distortion strains the crystal by up to 0.6% and shifts atoms by up to 0.02 Å, which is averaged out in the structure that is given. Before that averaging, Mn1 has 6 S (2 at 2.46, 2 at 2.54 and 2 at 2.57 Å); Mn2 has 6 S at 2.45 to 2.57 Å.", "It has no gap, as the valence and conduction bands overlap, by at least 0.64 eV."]}, "run_times": {"relaxation_and_ground_state": ["The learned potential PET-OMat, first guess at the structure, which DFT may not use (11 atoms): 8 s on 4 vCPUs (AMD EPYC).", "r²SCAN single point (11 atoms, 60 k-points, spin-polarised): 13 s on 4 vCPUs (Intel Xeon).", "r²SCAN single point, 36 runs (spin-polarised): from 8 s (11 atoms, 192 k-points, light settings) to 56 s (22 atoms, 256 k-points) on 16 vCPUs, summing to 9.8 min.", "r²SCAN relaxation, 8 runs (spin-polarised): from 24 s (11 atoms, 6×6×6 k-mesh, 7 steps) to 63 s (22 atoms, 256 k-points, 5 steps) on 16 vCPUs, summing to 5.7 min.", "r²SCAN single point with band energies, 3 runs (22 atoms, 256 k-points, spin-polarised): from 58 s (bands at 30 k-points) to 2.6 min (bands at 292 k-points) on 16 vCPUs (Intel Xeon), summing to 4.7 min.", "Together these used 5.4 vCPU-hours."]}}